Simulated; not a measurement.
{"formula": "Ba4SrSn3O12", "space_group": "Im-3m", "property": "orbital make-up of the electronic states", "method": {"name": "r²SCAN, with Löwdin's projections of the states", "program": "our DFT code", "known_error": "In our tests on 61 crystals, our DFT code and VASP agreed within 0.05 eV on a centre and 1 point on a share nine times in ten, but another choice of orbitals often changes a share by 10 to 60% of itself, and typically moves a centre by 0.1 eV, or by 0.3 for an early metal's d and 0.7 for a metal's p."}, "notes": ["Our DFT code projects the states on free atoms' orbitals, made orthogonal by Löwdin's method, and our own script averages over energy, so counts and shares are approximate.", "A shell's centre is the mean energy of the middle 80% of its filled states, over all its element's atoms, and its marks are the means around their 10% and 90% points. Its count includes its share of the bonds, so a formally empty shell has one too.", "What a shell has below the lowest energy that is counted, as in the 2s bands of N, O and F, is left out, so its count can be short.", "Energies are from the Fermi level, and states are counted down to −12 eV, or −17 for Ba 5p and Sn 5s. A shell may have gaps between its marks, so its centre is a mean and needn't be a level. Weight in a distant band can pull a mark far out, and the centre too.", "Densities of states are of both spins, and are converged to about 5%, except beside narrow peaks and in dips. Those at the Fermi level are averaged over about 0.1 eV, so beside a steep edge they take in its tail.", "The rest of the states lies in shells that aren't named, such as most elements' outer s, or in no orbital, as between the atoms. Most metals' empty p shells aren't projected on, so their neighbours' counts and shares take in part of that weight.", "The empty d shells of Ba and Sr are projected on for the shares, and not for the counts.", "The d shells of Ba and Sr are wide enough to take in part of the neighbours' states, so their weight at the Fermi level can be too high.", "These states are calculated without spin–orbit coupling, which would split Ba 5p and Sn 5p.", "The remaining notes are on the crystal's structure and ground state.", "r²SCAN can give a metal moments that are too large, or that the real one lacks, and can choose the wrong order."], "caution": "The crystal's structure or ground state is in some doubt; see the notes after the results.", "structure": {"cell": {"a": 8.549}, "sites": [["Ba", "8c", 0.25, 0.25, 0.25], ["Sr", "2a", 0, 0, 0], ["Sn", "6b", 0, 0.5, 0.5], ["O", "12d", 0.25, 0, 0.5], ["O", "12e", 0.2718, 0, 0]], "relaxed_in": "r²SCAN", "starting_structure": "a calculated one from the Alexandria database"}, "values": {"filled_shells": {"Ba 5p": {"electrons_per_atom": 5.9, "centre_eV": -10.69, "lower_mark_eV": -10.9, "upper_mark_eV": -10.5}, "Sn 5s": {"electrons_per_atom": 0.6, "centre_eV": -5.82, "lower_mark_eV": -9.0, "upper_mark_eV": -3.6}, "Sn 5p": {"electrons_per_atom": 0.9, "centre_eV": -3.22, "lower_mark_eV": -5.6, "upper_mark_eV": -1.7}, "O 2p": {"electrons_per_atom": 5.1, "centre_eV": -1.44, "lower_mark_eV": -3.9, "upper_mark_eV": -0.4}}, "states_at_the_fermi_level_per_eV_per_atom": 0.53, "mean_states_per_eV_per_atom_in_ranges_from_the_fermi_level": {"−1.5 to 0 eV": 1.28, "−0.3 to 0 eV": 0.71, "0 to 0.3 eV": 0.34, "0 to 1.5 eV": 0.069}, "shares_at_the_fermi_level_percent": {"O 2p": 96, "Ba 5d": 2, "the rest": 2}, "states_at_the_fermi_level_per_eV_per_atom_of_its_element": {"Ba 5d": 0.048, "Sr 4d": 0.017, "Sn 5s": 0.001, "Sn 5p": 0.007, "O 2p": 0.84}}, "ground_state": {"method": "r²SCAN", "program": "our DFT code", "energy_above_hull_meV_per_atom": 126, "magnetic_order": "ferromagnetic", "kind_of_order_is_decided_in_this_method": false}, "notes_on_the_results": {"notes": ["Within 1.5 eV of the Fermi level the density of states, per eV and atom and averaged over about 0.1 eV, is highest (1.62) at −0.85 eV. It stays above half of that from −1.88 to −0.23 eV, which reaches beyond those 1.5 eV. Within 1.5 eV of the Fermi level it is lowest (0.000) at the upper end of that range.", "The remaining notes are on the crystal's structure and ground state.", "The magnetic order is undecided, since the lowest states are too close to rank with confidence.", "The ground state's Fermi level lies about 0.3 eV below a gap of about 3.6 eV, with 2 holes between them for every 20 atoms. The crystal's carriers and moments are those of holes in its anions' p bands. A functional without exact exchange spreads such holes too far, and so can a hybrid on the same symmetric structure. A real crystal would probably trap them, on single anions or in bonds between two, and not be a magnetic metal."]}, "run_times": {"this_property": ["Our DFT code, r²SCAN single point with density of states, 2 runs (20 atoms, 6×6×6 k-mesh, 11×11×11 k-mesh for the density of states, spin-polarised): 64 to 70 s each on 16 vCPUs (Intel Xeon).", "Of these, the runs added for the analysis of the shells (methods run: r²SCAN) used 19 vCPU-minutes.", "Of these, the runs added for the analysis of the Fermi level (methods run: r²SCAN) used 17 vCPU-minutes.", "A calculation may also rest on runs that weren't added for it."]}}